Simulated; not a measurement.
{"formula": "LaPaN2Te", "space_group": "I4mm", "property": "elastic stiffness", "method": {"name": "r²SCAN, from the stresses under strains of about 1% with the atoms relaxed, at 0 K", "program": "dft", "known_error": "In our tests of r²SCAN on semiconductors and insulators without moments, the bulk modulus was typically 6% from the measured one (167 crystals), and the shear modulus 4%, mostly too high (57), but no tested crystal had Pa."}, "notes": ["The constants are the independent ones, in Voigt's notation, with x along a and y in the plane of a and b.", "The first three moduli are a polycrystal's, as Hill's means of Reuss's and Voigt's bounds, and they give the sound speeds and the Debye temperature. The hydrostatic bulk modulus is a single crystal's, in the limit of zero pressure. The minimum conductivity is Cahill's estimate of what vibrations alone would carry in the same solid fully disordered, at high temperature, and isn't the crystal's.", "An elastically stable crystal can still have unstable vibrations.", "The values leave out spin–orbit coupling.", "The remaining notes are on the crystal's structure and ground state.", "Few compounds of Pa have been made, so a missing competing phase is likelier than usual.", "The gap in r²SCAN is typically 20 to 30% too narrow, by our tests.", "With spin–orbit coupling a gap in r²SCAN is usually too narrow, so it needn't be nearer the real one than the gap without."], "caution": "Some of these results are doubtful; see the notes after them.", "structure": {"cell": {"a": 4.026, "c": 13.046}, "sites": [["La", "2a", 0, 0, 0], ["Pa", "2a", 0, 0, 0.3239], ["N", "4b", 0, 0.5, 0.3941], ["Te", "2a", 0, 0, 0.6626]], "relaxed_in": "r²SCAN", "starting_structure": "a calculated one from the Alexandria database"}, "values": {"bulk_modulus_GPa": 86.2, "shear_modulus_GPa": 39.7, "young_modulus_GPa": 103, "poisson_ratio": 0.3, "elastically_stable": true, "elastic_constants_GPa": {"C11": 208, "C12": 47.6, "C13": 44.8, "C33": 115, "C44": 16.7, "C66": 81.4}, "density_g_per_cm3": 8.25, "hydrostatic_bulk_modulus_GPa": 82.9, "bulk_modulus_bounds_GPa": [82.9, 89.5], "shear_modulus_bounds_GPa": [30.2, 49.2], "universal_anisotropy_index": 3.2, "bulk_over_shear_modulus": 2.17, "young_moduli_along_x_y_z_GPa": [185, 185, 99.8], "linear_compressibilities_along_x_y_z_per_TPa": [2.78, 2.78, 6.5], "longitudinal_sound_speed_km_per_s": 4.11, "transverse_sound_speed_km_per_s": 2.19, "mean_sound_speed_km_per_s": 2.45, "debye_temperature_K": 264, "minimum_lattice_thermal_conductivity_W_per_m_K": 0.62}, "ground_state": {"method": "r²SCAN", "program": "dft", "energy_above_hull_meV_per_atom": 0, "magnetic_order": "none"}, "notes_on_the_results": {"notes": ["The crystal is so anisotropic that its polycrystal's shear modulus, and what follows from that, is only a rough guide."]}, "run_times": {"this_property": ["r²SCAN relaxation in a fixed cell for the elastic constants, 5 runs (5 atoms, 200 k-points): from 22 s (2 steps) to 49 s (5 steps) on 4 vCPUs (Intel Xeon), summing to 3.2 min."]}}